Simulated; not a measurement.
{"series": "Loss of Me from TiMeZ3 as a radical, in the gas", "what_changes": "the ligand Z, which stays", "about": "These values are gathered from the members' own records, and the series may have further members that aren't given here. A pair of members is compared in the methods that have both. The methods disagree on it if two put it in opposite orders, each by more than any stated margin, and it's otherwise too close to tell if one is within that margin. Signs are counted likewise. A percentage is null where the mean size is within the margin. Agreement between methods doesn't show that they're right.", "quantities": [{"quantity": "the reaction's enthalpy at 298 K, in kJ/mol", "methods_and_checks": ["Single points, in Gaussian bases, on PBE0-D3(BJ) structures, with shared vibrational and spin–orbit terms. CCSD(T) is in a triple-zeta basis, with MP2's correction to quadruple zeta. A member may never have been made. The check that follows covers only the members that are marked as within it. On 30 measured transition metals' bond enthalpies (nearly all to F, Cl or methyl, and none of them to Zr or Hf), ωB97M-V is off by a mean of 18 kJ/mol (4.8%), and passes the marks that were set beforehand."], "members": [{"member": "TiMe4 (Z = Me)", "note": "It's within the check.", "ωB97M-V": 255.4, "PBE0-D3(BJ)": 255.0, "r²SCAN-D4": 262.1, "ωB97M(2)": 264.1, "CCSD(T)": 267.8}, {"member": "TiMeCl3 (Z = Cl)", "note": "It's within the check.", "ωB97M-V": 207.8, "PBE0-D3(BJ)": 213.1, "r²SCAN-D4": 226.3, "ωB97M(2)": 224.2, "CCSD(T)": 226.5}, {"member": "TiMe(NMe2)3 (Z = NMe2, dimethylamido)", "note": "It's within the check.", "ωB97M-V": 265.1, "PBE0-D3(BJ)": 262.9, "r²SCAN-D4": 266.4, "ωB97M(2)": 280.9, "CCSD(T)": 283.1}, {"member": "TiMe(OMe)3 (Z = OMe, methoxo)", "note": "It's within the check.", "ωB97M-V": 231.8, "PBE0-D3(BJ)": 232.9, "r²SCAN-D4": 240.7, "ωB97M(2)": 241.9, "CCSD(T)": 242.9}], "agreement": {"margin": 4.0, "all methods": {"on_each_member's_sign": {"agree": 4, "disagree": 0}, "on_each_pair's_order": {"agree": 6, "disagree": 0}}, "PBE0-D3(BJ) against ωB97M-V": {"on_each_member's_sign": {"agree": 4, "disagree": 0}, "on_each_pair's_order": {"agree": 6, "disagree": 0}, "mean_difference": 0.95, "mean_absolute_difference_as_percent_of_the_mean_size": 0.9, "mean_absolute_difference_in_changes_between_members_as_percent_of_their_mean_size": 12.3}, "r²SCAN-D4 against ωB97M-V": {"on_each_member's_sign": {"agree": 4, "disagree": 0}, "on_each_pair's_order": {"agree": 6, "disagree": 0}, "mean_difference": 8.85, "mean_absolute_difference_as_percent_of_the_mean_size": 3.7, "mean_absolute_difference_in_changes_between_members_as_percent_of_their_mean_size": 27.5}, "ωB97M(2) against ωB97M-V": {"on_each_member's_sign": {"agree": 4, "disagree": 0}, "on_each_pair's_order": {"agree": 6, "disagree": 0}, "mean_difference": 12.7, "mean_absolute_difference_as_percent_of_the_mean_size": 5.3, "mean_absolute_difference_in_changes_between_members_as_percent_of_their_mean_size": 14.7}, "CCSD(T) against ωB97M-V": {"on_each_member's_sign": {"agree": 4, "disagree": 0}, "on_each_pair's_order": {"agree": 6, "disagree": 0}, "mean_difference": 15.0, "mean_absolute_difference_as_percent_of_the_mean_size": 6.3, "mean_absolute_difference_in_changes_between_members_as_percent_of_their_mean_size": 14.5}}}, {"quantity": "the length of the bond that breaks, in Å", "methods_and_checks": ["Relaxed in PBE0-D3(BJ), in the DFT code. On 33 measured gas-phase bond lengths, PBE0-D3(BJ) is off by a mean of 0.009 Å (0.5%), and passes the marks that were set beforehand."], "members": [{"member": "TiMe4 (Z = Me)", "PBE0-D3(BJ)": 2.063}, {"member": "TiMeCl3 (Z = Cl)", "PBE0-D3(BJ)": 2.021}, {"member": "TiMe(NMe2)3 (Z = NMe2, dimethylamido)", "PBE0-D3(BJ)": 2.11}, {"member": "TiMe(OMe)3 (Z = OMe, methoxo)", "PBE0-D3(BJ)": 2.08}]}]}